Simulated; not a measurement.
{"formula": "GaTc3O12", "space_group": "R3c", "property": "spin–orbit splittings at the band edges", "method": {"name": "r²SCAN with spin–orbit coupling", "program": "dft", "known_error": "In our tests on 11 semiconductors with no atom heavier than tellurium, r²SCAN's split-off energies were typically 5% under the measured ones (in Carrier and Wei, arXiv:cond-mat/0403409), while its gaps are usually too narrow, and its spin splittings have had only one test against measurement (Sakano et al., arXiv:1205.3005)."}, "notes": ["The bands, and so the gap, were made self-consistent with spin–orbit coupling, with no atom moved.", "Coordinates of k are in the reciprocal axes of the conventional cell.", "The remaining notes are on the crystal's structure and ground state.", "The gap in r²SCAN is typically 20 to 30% too narrow, by our tests."], "structure": {"cell": {"a": 8.455, "c": 27.236}, "sites": [["Ga", "6a", 0, 0, 0], ["Tc", "18b", 0.0124, 0.3052, 0.0901], ["O", "18b", 0.078, 0.218, 0.0403], ["O", "18b", 0.1741, 0.419, 0.4025], ["O", "18b", 0.194, 0.3948, 0.2918], ["O", "18b", 0.2041, 0.4528, 0.1248]], "relaxed_in": "r²SCAN", "starting_structure": "a guess, made by putting other elements into another crystal's structure, and relaxing or resizing it with learned potentials"}, "values": {"r²SCAN_gap_without_the_coupling_eV": 3.74, "r²SCAN_gap_with_the_coupling_eV": 3.73, "valence_top_at": "near k = (0.05, 0.47, 0.99)", "conduction_bottom_at": "near k = (0.05, 0.47, 0.99)", "valence_spin_splitting_meV": 1, "valence_spin_splitting_coefficient_α_eV_Å": "under 0.05", "conduction_spin_splitting_meV": 2, "conduction_spin_splitting_coefficient_α_eV_Å": "under 0.05"}, "ground_state": {"method": "r²SCAN", "program": "dft", "energy_above_hull_meV_per_atom": 0, "magnetic_order": "none"}, "notes_on_the_results": {"notes": ["Without the coupling, neither edge is a threefold level that lies clear of the other bands, so no split-off energy is given.", "Spins at the valence edge: the band's two branches lie 1.1 meV apart. The edge lies 0.039 Å⁻¹ from the zone-boundary point k = (0, 0.5, 1), where time reversal makes them meet, and under 1 meV higher than the band there. Near that point they have no splitting that is linear in k, or one with a coefficient under 0.05 eV Å. The fit gives about 0.014, which is too small to be resolved here.", "Spins at the conduction edge: the band's two branches lie 1.9 meV apart. The edge lies 0.039 Å⁻¹ from the zone-boundary point k = (0, 0.5, 1), where time reversal makes them meet, and under 1 meV lower than the band there. Near that point they have no splitting that is linear in k, or one with a coefficient under 0.05 eV Å. The fit gives about 0.024, which is too small to be resolved here."]}, "run_times": {"this_property": ["r²SCAN+SOC single point with band energies (32 atoms, 25 k-points, with a search for the band edges over many further k-points): 2.1 min on 16 vCPUs (Intel Xeon)."]}}